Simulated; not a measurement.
{"formula": "BaCoOsO6", "space_group": "P312", "property": "lattice thermal conductivity", "of": {"temperature_K": 300}, "method": {"name": "the phonons' Boltzmann equation with three-phonon, four-phonon and isotope scattering but none by spins, and wave-like tunnelling between branches, on forces from r²SCAN+U", "program": "The DFT code, phono3py 4.13 and FourPhonon 1.3, with our own scripts for the force constants", "known_error": "In our test of r²SCAN near 300 K on 44 crystals that are bonded in three dimensions, it lay typically 13% above single crystals' measured values and 50% above polycrystals', and one in ten was off by a factor of 2. None of those was a metal or a magnet, or held hydrogen."}, "notes": ["The crystal is taken as perfectly ordered, and any mixing of its elements on one kind of site, as in a solid solution, would usually lower the conductivity, and greatly if their masses differ widely.", "The conductivity is a mean over directions, for the perfect lattice as it is at 0 K, whether or not that survives to this temperature.", "The force constants were fitted to the forces in 78 randomly displaced supercells, with Born charges found by perturbation theory with PBEsol+U, on the crystal as relaxed in that, with a U of 3.32 eV on Co and 2.5 eV on Os.", "The strongest bonds set the cubic forces' share, which says little of a loosely held atom.", "The carriers' medians are weighted by the heat that each mode carries, and that of the free path needn't be the product of the other two. These medians follow whichever modes still carry the heat, so more scattering can raise them.", "Branches are counted from the lowest at each wavevector.", "The phonons' mesh has 1,089 wavevectors, and a listed mode's share of the heat is that of all its equivalent wavevectors together. The modes nearest Γ also stand for the longer waves that the mesh misses, so their shares, and those of the lowest frequencies, depend on the mesh.", "Tunnelling between branches is in the conductivity, and is left out of the shares of the heat and of the medians.", "The heat capacity and the diffusivity too are the vibrations' alone.", "Wavevectors q are in the reciprocal axes of the conventional cell.", "The values leave out spin–orbit coupling.", "The remaining notes are on the crystal's structure and ground state.", "With spin–orbit coupling a gap in r²SCAN+U is usually too narrow, so it needn't be nearer the real one than the gap without.", "The magnetic orders were compared without spin–orbit coupling, which is strong on Os, and can change which is lowest.", "r²SCAN+U can choose the wrong magnetic order, or give one to a crystal that really has none."], "caution": "Some of these results are doubtful; see the notes after them.", "structure": {"cell": {"a": 5.085, "c": 5.664}, "sites": [["Ba", "1a", 0, 0, 0], ["Co", "1d", "1/3", "2/3", 0.5], ["Os", "1f", "2/3", "1/3", 0.5], ["O", "6l", -0.0006, 0.3942, 0.6864]], "relaxed_in": "r²SCAN+U (U = 2.3 eV on Co)", "starting_structure": "a calculated one from the Alexandria database"}, "values": {"conductivity_W_per_m_K": 5.4, "conductivity_by_axis_W_per_m_K": {"a": 6.5, "b": 6.5, "c": 3.3}, "isotopically_pure_conductivity_W_per_m_K": 5.5, "conductivity_in_100_nm_grains_W_per_m_K": 4.1, "conductivity_by_axis_within_one_100_nm_grain_W_per_m_K": {"a": 5.0, "b": 5.0, "c": 2.3}, "frequency_below_which_heat_is_carried_in_100_nm_grains_cm-1": {"50%": 64, "90%": 203}, "percent_of_heat_by_the_lowest_three_branches_in_100_nm_grains": 64, "lattice_thermal_diffusivity_mm2_per_s": 2.5, "isochoric_heat_capacity_MJ_per_m3_K": 2.18, "heat_carriers": {"median_free_path_nm": 22, "median_speed_km_per_s": 2.5, "median_lifetime_ps": 9.0, "percent_of_heat_capacity_that_carries_half_the_heat": 2.7}, "frequency_below_which_heat_is_carried_cm-1": {"50%": 58, "90%": 175}, "percent_of_heat_by_frequency_cm-1": {"0 to 50": 39, "50 to 100": 38, "100 to 150": 10, "150 to 200": 5, "200 to 250": 2, "250 to 300": 2, "over 300": 4}, "percent_of_heat_by_branch": {"1": 23, "2": 23, "3": 25, "4": 4, "5": 4, "6": 8, "7 to 27": 12}, "modes_that_carry_the_most_heat": [{"branch": 3, "at": "q = (1/11, 0, 0)", "equivalent_wavevectors": 6, "frequency_cm-1": 39, "speed_km_per_s": 5.5, "lifetime_ps": 40, "percent_of_heat": 7.3}, {"branch": 3, "at": "q = (1/11, 0, 1/9)", "equivalent_wavevectors": 12, "frequency_cm-1": 46, "speed_km_per_s": 5.0, "lifetime_ps": 16, "percent_of_heat": 4.2}, {"branch": 2, "at": "q = (1/11, 0, 1/9)", "equivalent_wavevectors": 12, "frequency_cm-1": 25, "speed_km_per_s": 2.6, "lifetime_ps": 44, "percent_of_heat": 3.2}, {"branch": 3, "at": "q = (0, 0, 1/9)", "equivalent_wavevectors": 2, "frequency_cm-1": 27, "speed_km_per_s": 4.0, "lifetime_ps": 68, "percent_of_heat": 2.3}, {"branch": 1, "at": "q = (1/11, 0, 1/9)", "equivalent_wavevectors": 12, "frequency_cm-1": 23, "speed_km_per_s": 3.0, "lifetime_ps": 19, "percent_of_heat": 1.9}, {"branch": 3, "at": "q = (1/11, 1/11, 0)", "equivalent_wavevectors": 6, "frequency_cm-1": 64, "speed_km_per_s": 4.4, "lifetime_ps": 15, "percent_of_heat": 1.4}, {"branch": 3, "at": "q = (1/11, 0, 2/9)", "equivalent_wavevectors": 12, "frequency_cm-1": 59, "speed_km_per_s": 3.6, "lifetime_ps": 12, "percent_of_heat": 1.3}, {"branch": 2, "at": "q = (1/11, 1/11, 0)", "equivalent_wavevectors": 6, "frequency_cm-1": 34, "speed_km_per_s": 2.9, "lifetime_ps": 29, "percent_of_heat": 1.1}], "heat_capacity_weighted_anharmonic_linewidth_percent_of_frequency": 1.4, "cubic_forces_at_classical_thermal_displacements_percent_of_harmonic": 15, "four_phonon_percent_of_heat_carrying_phonons_scattering": 8, "tunnelling_percent_of_conductivity": 3}, "ground_state": {"method": "r²SCAN+U", "program": "dft", "energy_above_hull_meV_per_atom": 27, "magnetic_order": "antiferromagnetic"}, "notes_on_the_results": {"notes": ["The forces are those of the antiferromagnetic state that was calculated, at 0 K. Its spins or orbitals then have less symmetry than the crystal, so the fit averages the force constants over their domains, and misses the harmonic forces by 1.6%. Heat that the spins carry is left out, and so is their scattering of phonons. That scattering would lower the lattice's part, above all where the spins are disordered. In our test at 300 K, MnF₂, MnO and MnTe, and NiO and Fe₂O₃ with a U, came out at 0.7 to 1.4 times their measured conductivities, but Cr₂O₃ at 3.4 times.", "The conductivity would be 9% higher without four-phonon scattering, and 1% lower in the relaxation-time approximation.", "Our own correction for the longest sound waves, which phono3py's mesh samples poorly, gives 9% of the conductivity.", "The grains' walls are taken to scatter every phonon. The conductivity in grains includes 0.16 W/(m K) of tunnelling, which was calculated again with the walls' scattering added to the modes' widths. The values by axis within one grain include tunnelling.", "By the fitted force constants, the lowest optical mode at Γ is 87 cm⁻¹, moving the atoms mostly perpendicular to c, with 71% of its kinetic energy on Ba and 16% on Os; and the lowest mode of the waves that double the cell, at L, is 30 cm⁻¹, moving the atoms mostly perpendicular to c, with 40% of its kinetic energy on Ba, 29% on Os and 22% on O. Under 40 cm⁻¹ the fit can be off by tens of cm⁻¹, and can hide a weak instability. A mode can be low because its atoms are heavy, so these shares needn't show which atom is held most loosely.", "A separate calculation of its harmonic spectrum, by frozen waves, found no imaginary mode at its own wavevectors.", "The remaining notes are on the crystal's structure and ground state.", "The crystal has moments on Os, which has no U, and in our tests on such compounds the gap in r²SCAN+U was typically a third of HSE06's."]}, "run_times": {"this_property": ["Drawing of randomly displaced supercells: 2 s on 4 vCPUs (AMD EPYC).", "r²SCAN+U single point, 82 runs (spin-polarised): from 35 s (72 atoms, 2×2×2 k-mesh) to 11 min (90 atoms, 18 k-points) on 16 vCPUs, summing to 4.4 h.", "PBEsol+U single point, 4 runs (18 atoms, spin-polarised): from 14 s (24 k-points, light settings) to 22 s (36 k-points) on 4 vCPUs (Intel Xeon), summing to 70 s.", "PBEsol+U single point, 2 runs (18 atoms, spin-polarised): 22 s (192 k-points) and 25 s (144 k-points) on 16 vCPUs (Intel Xeon).", "PBEsol+U search for the lowest filling of the orbitals, 2 runs (18 atoms, 12 k-points, spin-polarised, light settings): 12 to 23 s each on 4 vCPUs (Intel Xeon).", "PBEsol+U relaxation (18 atoms, 80 k-points, spin-polarised, 5 steps): 29 s on 16 vCPUs (Intel Xeon).", "PBEsol+U single point with band energies, 3 runs (18 atoms, 144 k-points, spin-polarised): from 35 s (bands at 33 k-points) to 51 s (bands at 15 k-points) on 16 vCPUs (Intel Xeon), summing to 2.0 min.", "PBEsol+U DFPT permittivity and Born charges with their ground state (18 atoms, 96 k-points, further k-points of its own for the field's response, spin-polarised): 75 s on 16 vCPUs (Intel Xeon).", "phono3py and FourPhonon, phonon Boltzmann transport with three-phonon scattering and randomly sampled four-phonon processes, after a fit of force constants to given forces (9 atoms, 1,089 three-phonon q-points): 5.2 min on 16 vCPUs (AMD EPYC).", "Together these used 74 vCPU-hours."]}}